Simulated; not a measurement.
{"formula": "SrCuP2O7", "space_group": "P2_1/c", "property": "altermagnetism and spin splitting", "method": {"name": "r²SCAN+U (U = 3 eV on Cu)", "program": "dft", "known_error": "Its classing of a given order agreed with a second analysis for all 137 antiferromagnets in our tests, and r²SCAN overstated the largest splitting by 40% in the one metal that we set against photoemission (Yang et al., arXiv:2405.12575)."}, "notes": ["These values belong to the calculated collinear order, which may well not be the real one, and another order would have others.", "A mean splitting is over a k-mesh with points where symmetry allows no splitting, which in our tests made it typically 5% too low, and can hide most of a small one.", "The remaining notes are on the crystal's structure and ground state.", "In our tests on ten oxides and oxychlorides of divalent Cu, the gap in r²SCAN with a U missed measured ones by 0.4 eV on average, and was from 1.0 too narrow to 0.4 too wide.", "r²SCAN+U can choose the wrong magnetic order, or give one to a crystal that really has none."], "structure": {"cell": {"a": 5.397, "b": 8.132, "c": 13.526, "beta": 112.82}, "sites": [["Sr", "4e", 0.0061, 0.1544, 0.2184], ["Cu", "4e", 0.3197, 0.6453, 0.6132], ["P", "4e", 0.3313, 0.1934, 0.0122], ["P", "4e", 0.4051, 0.0373, 0.6601], ["O", "4e", 0.1173, 0.1748, 0.9012], ["O", "4e", 0.1769, 0.0606, 0.6967], ["O", "4e", 0.2746, 0.0946, 0.0982], ["O", "4e", 0.3172, 0.1163, 0.5432], ["O", "4e", 0.3361, 0.6244, 0.7663], ["O", "4e", 0.3791, 0.6629, 0.4779], ["O", "4e", 0.4779, 0.6404, 0.1504]], "relaxed_in": "r²SCAN+U (U = 3 eV on Cu)", "starting_structure": "a measured one from the Crystallography Open Database"}, "values": {"is_altermagnet": true, "largest_spin_moment_within_a_sphere_μB": 0.75, "wave_type": "d", "mean_splitting_in_the_top_1_eV_of_filled_states_eV": 0.01, "mean_splitting_in_the_bottom_1_eV_of_empty_states_eV": 0.0, "largest_splitting_in_those_filled_states_eV": 0.074, "is_clearly_below_other_sorts_of_order": false, "best_other_order_less_best_altermagnet_meV_per_magnetic_atom": null}, "ground_state": {"method": "r²SCAN+U", "program": "dft", "energy_above_hull_meV_per_atom": 0, "magnetic_order": "antiferromagnetic"}, "notes_on_the_results": {"notes": ["In the calculated order, spins are parallel out to 4.83 Å, and opposed in all of the Cu–Cu pairs at 5.33 Å and in none at 5.40 Å. The real crystal's pattern can be another.", "It is an altermagnet, of d-wave type. No translation or inversion takes one spin's atoms to the other's, but a twofold screw rotation does. So the two spins' bands are split, with a sign that changes across two surfaces through Γ. Of the orders that were searched, the best that isn't an altermagnet came out no higher than it. That compares the best order of each sort on the structure and k-points of the search's rougher runs, and so leaves out what each gains by relaxing. Some planes of its magnetic atoms lie 4.0 Å apart, and with the spins reversed in every other period across those it would be no altermagnet. With no atom moved, that order came out no higher than it.", "The splittings leave out spin–orbit coupling, and are between each band and the same band of the other spin at its k-point. The largest splitting found in the top 1 eV of the filled states is 0.074 eV, between −0.63 and −0.55 eV from the valence top, at a point near k = (0.12, 0.33, −0.37). Bands are paired in order of energy, which understates a splitting where they cross. Here k is in the reciprocal axes of the conventional cell."]}, "run_times": {"this_property": ["r²SCAN+U single point, 2 runs (spin-polarised): 28 s (44 atoms, 30 k-points) and 33 s (88 atoms, 15 k-points) on 16 vCPUs (AMD EPYC)."]}}